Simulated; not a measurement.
{"material": "amorphous La₀.₈Sc₀.₂O₁.₅ on GaN", "family": "amorphous insulators on GaN and silicon carbide", "design": {"channel": "GaN", "host": "La", "guest": "Sc", "share": 0.2, "nitrogen": 0}, "what": "one periodic stack of amorphous La₀.₈Sc₀.₂O₁.₅ and GaN(0001), with two interfaces", "formula": "Ga120La32Sc8H18N120O69", "method": "Quenched from the melt with the learned potential PET-MAD, and partly relaxed in r²SCAN with the channel's inner planes held. The barriers use this stack's line-up, HSE06 edges for the channel, and dielectric-dependent PBE0 edges for the vibrating glass. The channel is two mirrored halves, whose backs are capped with hydrogen and face each other across a gap.", "check_against_measurements": {"summary": "Barriers for holes were compared with 18 photoemission values from three groups, mostly of simple oxides on GaN. A change of insulator within one group's values was 0.63 eV off, against 1.03 eV for predicting no change, but among the metal oxides alone it was hardly better than predicting no change. Barriers for electrons failed the same check (1.6 eV off, no better than no change), and oxynitrides, the interface's own dipole and the other properties are unchecked.", "properties": {"barrier for holes": {"bar": "missed, with an error in a change of 0.63 eV, where 0.5 was allowed and predicting no change gives 1.03", "least_change_taken_as_resolved": "0.65 eV"}}, "failed": {"barrier for electrons": "an error in a change of 1.63 eV, against a bar of 0.50 and 1.60 for predicting no change"}}, "known_limit": "Against 12 measured cases on GaN and SiC, ten of this method's conduction edges were within about 0.8 eV, as often high as low. MgO's was about 3 eV too low, and that of an oxide of Al and Ti 1.5 eV too high. So a change in the barrier for electrons between insulators was no better than predicting none.", "caveats": ["By our own rule, a cell is partly crystallised if its cations' strongest Bragg peak is over half a perfect crystal's. Glassy ones have 0.15 to 0.4 of it, and some lie between.", "The hybrid's gaps of these glasses can miss those of real films by about 2 eV either way. Silica's is 9.9 eV against a measured 8.9 (Afanas'ev and Stesmans, 2000), and MgO's barriers on GaN are 2.3 eV for holes and 0.1 for electrons, against a measured 1.2 and 2.8 (Supardan and colleagues, 2019)."], "against_photoemission": "This very pair wasn't compared. In the check's La₂O₃ on GaN, the barrier for holes is 0.97 eV below one group's measured value. This design may miss by another amount.", "quench_ps": 13.8, "partly_crystallised": false, "strongest_bragg_peak_of_the_cations": 0.326, "barriers_ev": {"electrons": 1.72, "holes": 0.451}, "r2scan_gap_at_one_k_point_ev": 2.333, "largest_force_left_ev_angstrom": 0.11, "structure_from_learned_potential": {"lattice_angstrom": [[9.567, 5.524, 0.0], [-9.567, 5.524, 0.0], [0.0, 0.0, 48.053]], "sites_fractional": [["Ga", 0.9983, 0.5001, 0.5753], ["Ga", 0.1691, 0.8349, 0.5872], ["Ga", 0.9985, 0.9977, 0.5836], ["Ga", 0.1671, 0.3319, 0.5833], ["Ga", 0.3355, 0.6635, 0.585], ["Ga", 0.331, 0.1653, 0.585], ["Ga", 0.5007, 0.4995, 0.584], ["Ga", 0.6681, 0.8342, 0.5756], ["Ga", 0.5028, 0.0027, 0.5884], ["Ga", 0.6687, 0.333, 0.5872], ["Ga", 0.8353, 0.669, 0.5828], ["Ga", 0.832, 0.1657, 0.5854], ["N", 0.169, 0.6682, 0.5715], ["N", 0.3357, 0.9989, 0.5726], ["N", 0.1645, 0.1645, 0.5702], ["N", 0.3342, 0.4992, 0.5702], ["N", 0.4994, 0.8347, 0.5715], ["N", 0.5022, 0.332, 0.5716], ["N", 0.6664, 0.6658, 0.5696], ["N", 0.8342, 0.0025, 0.5696], ["N", 0.6664, 0.1663, 0.572], ["N", 0.8305, 0.4989, 0.5699], ["N", 0.0044, 0.8336, 0.5703], ["N", 0.9987, 0.3318, 0.5703], ["Ga", 0.1691, 0.6697, 0.5295], ["Ga", 0.334, 0.0001, 0.5312], ["Ga", 0.1672, 0.1662, 0.5299], ["Ga", 0.3337, 0.4999, 0.5299], ["Ga", 0.4979, 0.8345, 0.5297], ["Ga", 0.5003, 0.3323, 0.5307], ["Ga", 0.6661, 0.6645, 0.5286], ["Ga", 0.8357, 0.0024, 0.5288], ["Ga", 0.6659, 0.1665, 0.5311], ["Ga", 0.8301, 0.4989, 0.5289], ["Ga", 0.0016, 0.8338, 0.53], ["Ga", 0.9999, 0.3309, 0.529], ["N", 0.0, 0.5, 0.5165], ["N", 0.1667, 0.8333, 0.5165], ["N", 0.0, 0.0, 0.5165], ["N", 0.1667, 0.3333, 0.5165], ["N", 0.3333, 0.6667, 0.5165], ["N", 0.3333, 0.1667, 0.5165], ["N", 0.5, 0.5, 0.5165], ["N", 0.6667, 0.8333, 0.5165], ["N", 0.5, 0.0, 0.5165], ["N", 0.6667, 0.3333, 0.5165], ["N", 0.8333, 0.6667, 0.5165], ["N", 0.8333, 0.1667, 0.5165], ["Ga", 0.0, 0.5, 0.4758], ["Ga", 0.1667, 0.8333, 0.4758], ["Ga", 0.0, 0.0, 0.4758], ["Ga", 0.1667, 0.3333, 0.4758], ["Ga", 0.3333, 0.6667, 0.4758], ["Ga", 0.3333, 0.1667, 0.4758], ["Ga", 0.5, 0.5, 0.4758], ["Ga", 0.6667, 0.8333, 0.4758], ["Ga", 0.5, 0.0, 0.4758], ["Ga", 0.6667, 0.3333, 0.4758], ["Ga", 0.8333, 0.6667, 0.4758], ["Ga", 0.8333, 0.1667, 0.4758], ["N", 0.1667, 0.6667, 0.4625], ["N", 0.3333, 1.0, 0.4625], ["N", 0.1667, 0.1667, 0.4625], ["N", 0.3333, 0.5, 0.4625], ["N", 0.5, 0.8333, 0.4625], ["N", 0.5, 0.3333, 0.4625], ["N", 0.6667, 0.6667, 0.4625], ["N", 0.8333, 1.0, 0.4625], ["N", 0.6667, 0.1667, 0.4625], ["N", 0.8333, 0.5, 0.4625], ["N", 0.0, 0.8333, 0.4625], ["N", 1.0, 0.3333, 0.4625], ["Ga", 0.1667, 0.6667, 0.4217], ["Ga", 0.3333, 1.0, 0.4217], ["Ga", 0.1667, 0.1667, 0.4217], ["Ga", 0.3333, 0.5, 0.4217], ["Ga", 0.5, 0.8333, 0.4217], ["Ga", 0.5, 0.3333, 0.4217], ["Ga", 0.6667, 0.6667, 0.4217], ["Ga", 0.8333, 1.0, 0.4217], ["Ga", 0.6667, 0.1667, 0.4217], ["Ga", 0.8333, 0.5, 0.4217], ["Ga", 0.0, 0.8333, 0.4217], ["Ga", 1.0, 0.3333, 0.4217], ["N", 0.0, 0.5, 0.4084], ["N", 0.1667, 0.8333, 0.4084], ["N", 0.0, 0.0, 0.4084], ["N", 0.1667, 0.3333, 0.4084], ["N", 0.3333, 0.6667, 0.4084], ["N", 0.3333, 0.1667, 0.4084], ["N", 0.5, 0.5, 0.4084], ["N", 0.6667, 0.8333, 0.4084], ["N", 0.5, 0.0, 0.4084], ["N", 0.6667, 0.3333, 0.4084], ["N", 0.8333, 0.6667, 0.4084], ["N", 0.8333, 0.1667, 0.4084], ["Ga", 0.0, 0.5, 0.3677], ["Ga", 0.1667, 0.8333, 0.3677], ["Ga", 0.0, 0.0, 0.3677], ["Ga", 0.1667, 0.3333, 0.3677], ["Ga", 0.3333, 0.6667, 0.3677], ["Ga", 0.3333, 0.1667, 0.3677], ["Ga", 0.5, 0.5, 0.3677], ["Ga", 0.6667, 0.8333, 0.3677], ["Ga", 0.5, 0.0, 0.3677], ["Ga", 0.6667, 0.3333, 0.3677], ["Ga", 0.8333, 0.6667, 0.3677], ["Ga", 0.8333, 0.1667, 0.3677], ["N", 0.1667, 0.6667, 0.3544], ["N", 0.3333, 1.0, 0.3544], ["N", 0.1667, 0.1667, 0.3544], ["N", 0.3333, 0.5, 0.3544], ["N", 0.5, 0.8333, 0.3544], ["N", 0.5, 0.3333, 0.3544], ["N", 0.6667, 0.6667, 0.3544], ["N", 0.8333, 1.0, 0.3544], ["N", 0.6667, 0.1667, 0.3544], ["N", 0.8333, 0.5, 0.3544], ["N", 0.0, 0.8333, 0.3544], ["N", 1.0, 0.3333, 0.3544], ["H", 0.3333, 1.0, 0.3331], ["H", 0.1667, 0.1667, 0.3331], ["H", 0.3333, 0.5, 0.3331], ["H", 0.5, 0.8333, 0.3331], ["H", 0.6667, 0.6667, 0.3331], ["H", 0.6667, 0.1667, 0.3331], ["H", 0.8333, 0.5, 0.3331], ["H", 0.0, 0.8333, 0.3331], ["H", 1.0, 0.3333, 0.3331], ["Ga", 0.0067, 0.5006, 0.9995], ["Ga", 0.1619, 0.8265, 0.9981], ["Ga", 0.0088, 0.008, 0.9989], ["Ga", 0.1682, 0.3379, 0.001], ["Ga", 0.3334, 0.6667, 0.9986], ["Ga", 0.3393, 0.1642, 0.0004], ["Ga", 0.4942, 0.4928, 0.9975], ["Ga", 0.6667, 0.8309, 0.9997], ["Ga", 0.4977, 0.9993, 0.0002], ["Ga", 0.6712, 0.3387, 0.9996], ["Ga", 0.8337, 0.6682, 0.0088], ["Ga", 0.8301, 0.1637, 0.0004], ["N", 0.1681, 0.6667, 0.0132], ["N", 0.3282, 0.9925, 0.0133], ["N", 0.1743, 0.1721, 0.0133], ["N", 0.3363, 0.5034, 0.0132], ["N", 0.5019, 0.8339, 0.0129], ["N", 0.5033, 0.3339, 0.0132], ["N", 0.6623, 0.6617, 0.0128], ["N", 0.8351, 0.9979, 0.0126], ["N", 0.6648, 0.1675, 0.0129], ["N", 0.8405, 0.5036, 0.0139], ["N", 0.0016, 0.8368, 0.0131], ["N", 0.997, 0.331, 0.0137], ["Ga", 0.1674, 0.667, 0.0537], ["Ga", 0.3328, 0.9989, 0.0539], ["Ga", 0.1682, 0.1679, 0.0539], ["Ga", 0.334, 0.5009, 0.0537], ["Ga", 0.4996, 0.8332, 0.0537], ["Ga", 0.5003, 0.3336, 0.0537], ["Ga", 0.6632, 0.6657, 0.0547], ["Ga", 0.8338, 0.9998, 0.0536], ["Ga", 0.6662, 0.1665, 0.0538], ["Ga", 0.8344, 0.498, 0.0551], ["Ga", 0.0033, 0.8366, 0.0547], ["Ga", 0.9998, 0.333, 0.0542], ["N", 0.0, 0.5, 0.0674], ["N", 0.1667, 0.8333, 0.0674], ["N", 0.0, 0.0, 0.0674], ["N", 0.1667, 0.3333, 0.0674], ["N", 0.3333, 0.6667, 0.0674], ["N", 0.3333, 0.1667, 0.0674], ["N", 0.5, 0.5, 0.0674], ["N", 0.6667, 0.8333, 0.0674], ["N", 0.5, 0.0, 0.0674], ["N", 0.6667, 0.3333, 0.0674], ["N", 0.8333, 0.6667, 0.0674], ["N", 0.8333, 0.1667, 0.0674], ["Ga", 0.0, 0.5, 0.1081], ["Ga", 0.1667, 0.8333, 0.1081], ["Ga", 0.0, 0.0, 0.1081], ["Ga", 0.1667, 0.3333, 0.1081], ["Ga", 0.3333, 0.6667, 0.1081], ["Ga", 0.3333, 0.1667, 0.1081], ["Ga", 0.5, 0.5, 0.1081], ["Ga", 0.6667, 0.8333, 0.1081], ["Ga", 0.5, 0.0, 0.1081], ["Ga", 0.6667, 0.3333, 0.1081], ["Ga", 0.8333, 0.6667, 0.1081], ["Ga", 0.8333, 0.1667, 0.1081], ["N", 0.1667, 0.6667, 0.1214], ["N", 0.3333, 1.0, 0.1214], ["N", 0.1667, 0.1667, 0.1214], ["N", 0.3333, 0.5, 0.1214], ["N", 0.5, 0.8333, 0.1214], ["N", 0.5, 0.3333, 0.1214], ["N", 0.6667, 0.6667, 0.1214], ["N", 0.8333, 1.0, 0.1214], ["N", 0.6667, 0.1667, 0.1214], ["N", 0.8333, 0.5, 0.1214], ["N", 0.0, 0.8333, 0.1214], ["N", 1.0, 0.3333, 0.1214], ["Ga", 0.1667, 0.6667, 0.1621], ["Ga", 0.3333, 1.0, 0.1621], ["Ga", 0.1667, 0.1667, 0.1621], ["Ga", 0.3333, 0.5, 0.1621], ["Ga", 0.5, 0.8333, 0.1621], ["Ga", 0.5, 0.3333, 0.1621], ["Ga", 0.6667, 0.6667, 0.1621], ["Ga", 0.8333, 1.0, 0.1621], ["Ga", 0.6667, 0.1667, 0.1621], ["Ga", 0.8333, 0.5, 0.1621], ["Ga", 0.0, 0.8333, 0.1621], ["Ga", 1.0, 0.3333, 0.1621], ["N", 0.0, 0.5, 0.1755], ["N", 0.1667, 0.8333, 0.1755], ["N", 0.0, 0.0, 0.1755], ["N", 0.1667, 0.3333, 0.1755], ["N", 0.3333, 0.6667, 0.1755], ["N", 0.3333, 0.1667, 0.1755], ["N", 0.5, 0.5, 0.1755], ["N", 0.6667, 0.8333, 0.1755], ["N", 0.5, 0.0, 0.1755], ["N", 0.6667, 0.3333, 0.1755], ["N", 0.8333, 0.6667, 0.1755], ["N", 0.8333, 0.1667, 0.1755], ["Ga", 0.0, 0.5, 0.2162], ["Ga", 0.1667, 0.8333, 0.2162], ["Ga", 0.0, 0.0, 0.2162], ["Ga", 0.1667, 0.3333, 0.2162], ["Ga", 0.3333, 0.6667, 0.2162], ["Ga", 0.3333, 0.1667, 0.2162], ["Ga", 0.5, 0.5, 0.2162], ["Ga", 0.6667, 0.8333, 0.2162], ["Ga", 0.5, 0.0, 0.2162], ["Ga", 0.6667, 0.3333, 0.2162], ["Ga", 0.8333, 0.6667, 0.2162], ["Ga", 0.8333, 0.1667, 0.2162], ["N", 0.1667, 0.6667, 0.2295], ["N", 0.3333, 1.0, 0.2295], ["N", 0.1667, 0.1667, 0.2295], ["N", 0.3333, 0.5, 0.2295], ["N", 0.5, 0.8333, 0.2295], ["N", 0.5, 0.3333, 0.2295], ["N", 0.6667, 0.6667, 0.2295], ["N", 0.8333, 1.0, 0.2295], ["N", 0.6667, 0.1667, 0.2295], ["N", 0.8333, 0.5, 0.2295], ["N", 0.0, 0.8333, 0.2295], ["N", 1.0, 0.3333, 0.2295], ["H", 0.3333, 1.0, 0.2507], ["H", 0.1667, 0.1667, 0.2507], ["H", 0.3333, 0.5, 0.2507], ["H", 0.5, 0.8333, 0.2507], ["H", 0.6667, 0.6667, 0.2507], ["H", 0.6667, 0.1667, 0.2507], ["H", 0.8333, 0.5, 0.2507], ["H", 0.0, 0.8333, 0.2507], ["H", 1.0, 0.3333, 0.2507], ["La", 0.5308, 0.3819, 0.803], ["Sc", 0.9925, 0.8265, 0.6418], ["O", 0.8395, 0.7581, 0.9173], ["La", 0.5295, 0.9077, 0.8757], ["O", 0.8752, 0.2799, 0.8434], ["La", 0.0045, 0.1423, 0.654], ["O", 0.9718, 0.0069, 0.8581], ["O", 0.4127, 0.1307, 0.8242], ["O", 0.1609, 0.3559, 0.963], ["La", 0.2428, 0.3704, 0.7732], ["O", 0.6852, 0.4413, 0.908], ["O", 0.4875, 0.9941, 0.9611], ["Sc", 0.5069, 0.8375, 0.9419], ["O", 0.7108, 0.3777, 0.9628], ["O", 0.0345, 0.206, 0.9142], ["O", 0.5179, 0.0026, 0.6267], ["O", 0.7724, 0.6995, 0.7401], ["O", 0.7139, 0.6294, 0.7982], ["O", 0.9615, 0.5589, 0.8138], ["O", 0.9784, 0.2374, 0.7719], ["O", 0.9443, 0.3334, 0.6742], ["La", 0.1407, 0.511, 0.65], ["O", 0.3123, 0.1702, 0.623], ["O", 0.6587, 0.8145, 0.961], ["La", 0.918, 0.6733, 0.7709], ["O", 0.8232, 0.1603, 0.9615], ["Sc", 0.9845, 0.3154, 0.9432], ["O", 0.0303, 0.6512, 0.8909], ["O", 0.5896, 0.4178, 0.8481], ["O", 0.7452, 0.9922, 0.68], ["La", 0.392, 0.5191, 0.7056], ["La", 0.8833, 0.5719, 0.936], ["La", 0.8391, 0.8459, 0.7027], ["O", 0.3883, 0.8351, 0.8328], ["La", 0.7881, 0.8318, 0.8285], ["O", 0.3569, 0.1469, 0.9624], ["La", 0.5803, 0.5795, 0.9205], ["O", 0.2298, 0.3721, 0.6719], ["O", 0.7403, 0.9377, 0.7402], ["La", 0.1722, 0.0559, 0.8182], ["O", 0.5934, 0.6645, 0.6775], ["La", 0.5109, 0.0084, 0.799], ["O", 0.0353, 0.0329, 0.9615], ["La", 0.5938, 0.7028, 0.7649], ["O", 0.6606, 0.9891, 0.9157], ["O", 0.198, 0.5163, 0.869], ["La", 0.8664, 0.3383, 0.7961], ["O", 0.4667, 0.9529, 0.6866], ["La", 0.5324, 0.223, 0.7349], ["O", 0.0155, 0.0431, 0.7333], ["La", 0.6854, 0.5259, 0.6548], ["O", 0.161, 0.8299, 0.6258], ["La", 0.4193, 0.2168, 0.8714], ["O", 0.8866, 0.3631, 0.9126], ["O", 0.289, 0.6559, 0.6816], ["O", 0.6063, 0.7568, 0.8582], ["O", 0.7078, 0.9409, 0.7981], ["La", 0.8541, 0.9726, 0.933], ["La", 0.215, 0.619, 0.9178], ["Sc", 0.8928, 0.0286, 0.7673], ["La", 0.1519, 0.6769, 0.8427], ["O", 0.9078, 0.4649, 0.7529], ["O", 0.8458, 0.1635, 0.6231], ["La", 0.7923, 0.4075, 0.8696], ["La", 0.4069, 0.5332, 0.8537], ["O", 0.0202, 0.5024, 0.9608], ["Sc", 0.6247, 0.9854, 0.7167], ["O", 0.336, 0.6609, 0.6227], ["O", 0.3376, 0.6839, 0.9606], ["O", 0.4615, 0.3058, 0.6715], ["La", 0.2984, 0.804, 0.722], ["O", 0.1364, 0.8091, 0.9594], ["O", 0.1422, 0.8332, 0.7536], ["O", 0.349, 0.8608, 0.9118], ["O", 0.3875, 0.3897, 0.8959], ["O", 0.4715, 0.752, 0.7282], ["O", 0.4877, 0.9979, 0.7501], ["O", 0.9667, 0.9749, 0.6208], ["Sc", 0.3471, 0.3471, 0.6419], ["O", 0.3178, 0.0622, 0.7155], ["La", 0.9581, 0.3359, 0.7236], ["O", 0.6998, 0.346, 0.6249], ["La", 0.2583, 0.2536, 0.9371], ["O", 0.165, 0.3338, 0.6213], ["O", 0.2432, 0.2744, 0.8397], ["La", 0.5042, 0.8035, 0.6559], ["O", 0.7012, 0.198, 0.7134], ["O", 0.4604, 0.4556, 0.749], ["O", 0.8306, 0.6695, 0.6201], ["O", 0.4098, 0.5286, 0.8039], ["La", 0.0436, 0.875, 0.8884], ["La", 0.7084, 0.1863, 0.6561], ["O", 0.2842, 0.1744, 0.7735], ["Sc", 0.1757, 0.0248, 0.7446], ["O", 0.8899, 0.7028, 0.6747], ["La", 0.649, 0.199, 0.931], ["O", 0.6309, 0.2544, 0.7828], ["O", 0.452, 0.6933, 0.908], ["O", 0.474, 0.4689, 0.9598], ["O", 0.5964, 0.1701, 0.8814], ["O", 0.0873, 0.9913, 0.6704], ["O", 0.5056, 0.5027, 0.6222], ["La", 0.3248, 0.0522, 0.6633], ["O", 0.1155, 0.8608, 0.8449], ["La", 0.0427, 0.25, 0.8665], ["Sc", 0.2977, 0.9647, 0.9413], ["O", 0.2483, 0.0578, 0.9082], ["O", 0.9702, 0.9291, 0.7902], ["O", 0.1953, 0.4618, 0.7354]]}, "structure_after_r2scan": {"lattice_angstrom": [[9.567, 5.524, 0.0], [-9.567, 5.524, 0.0], [0.0, 0.0, 48.053]], "sites_fractional": [["Ga", 0.9974, 0.5, 0.5756], ["Ga", 0.1678, 0.8354, 0.5874], ["Ga", 0.9971, 0.9979, 0.5839], ["Ga", 0.1657, 0.3315, 0.583], ["Ga", 0.3346, 0.6633, 0.5849], ["Ga", 0.3299, 0.1651, 0.5853], ["Ga", 0.4989, 0.4989, 0.5841], ["Ga", 0.6678, 0.8346, 0.5764], ["Ga", 0.5021, 0.0028, 0.5882], ["Ga", 0.6662, 0.3328, 0.5874], ["Ga", 0.8346, 0.669, 0.5829], ["Ga", 0.8304, 0.1661, 0.5856], ["N", 0.1679, 0.6685, 0.5714], ["N", 0.3347, 0.9991, 0.5725], ["N", 0.1637, 0.164, 0.5702], ["N", 0.3331, 0.499, 0.5699], ["N", 0.499, 0.8346, 0.5713], ["N", 0.5004, 0.3317, 0.5715], ["N", 0.6654, 0.6659, 0.5697], ["N", 0.833, 0.0029, 0.5696], ["N", 0.6655, 0.1672, 0.5718], ["N", 0.8295, 0.4988, 0.57], ["N", 0.0033, 0.834, 0.5703], ["N", 0.9975, 0.3319, 0.5701], ["Ga", 0.169, 0.6699, 0.5298], ["Ga", 0.3339, 0.0003, 0.5315], ["Ga", 0.167, 0.166, 0.5301], ["Ga", 0.3336, 0.4999, 0.53], ["Ga", 0.4982, 0.8346, 0.5299], ["Ga", 0.4999, 0.3322, 0.5309], ["Ga", 0.666, 0.6648, 0.529], ["Ga", 0.8354, 0.0024, 0.5291], ["Ga", 0.6658, 0.1667, 0.5313], ["Ga", 0.8299, 0.4989, 0.5292], ["Ga", 0.0017, 0.8341, 0.5303], ["Ga", 0.9997, 0.331, 0.5292], ["N", 0.0, 0.5, 0.5165], ["N", 0.1667, 0.8333, 0.5165], ["N", 0.0, 0.0, 0.5165], ["N", 0.1667, 0.3333, 0.5165], ["N", 0.3333, 0.6667, 0.5165], ["N", 0.3333, 0.1667, 0.5165], ["N", 0.5, 0.5, 0.5165], ["N", 0.6667, 0.8333, 0.5165], ["N", 0.5, 0.0, 0.5165], ["N", 0.6667, 0.3333, 0.5165], ["N", 0.8333, 0.6667, 0.5165], ["N", 0.8333, 0.1667, 0.5165], ["Ga", 0.0, 0.5, 0.4758], ["Ga", 0.1667, 0.8333, 0.4758], ["Ga", 0.0, 0.0, 0.4758], ["Ga", 0.1667, 0.3333, 0.4758], ["Ga", 0.3333, 0.6667, 0.4758], ["Ga", 0.3333, 0.1667, 0.4758], ["Ga", 0.5, 0.5, 0.4758], ["Ga", 0.6667, 0.8333, 0.4758], ["Ga", 0.5, 0.0, 0.4758], ["Ga", 0.6667, 0.3333, 0.4758], ["Ga", 0.8333, 0.6667, 0.4758], ["Ga", 0.8333, 0.1667, 0.4758], ["N", 0.1667, 0.6667, 0.4625], ["N", 0.3333, 1.0, 0.4625], ["N", 0.1667, 0.1667, 0.4625], ["N", 0.3333, 0.5, 0.4625], ["N", 0.5, 0.8333, 0.4625], ["N", 0.5, 0.3333, 0.4625], ["N", 0.6667, 0.6667, 0.4625], ["N", 0.8333, 1.0, 0.4625], ["N", 0.6667, 0.1667, 0.4625], ["N", 0.8333, 0.5, 0.4625], ["N", 0.0, 0.8333, 0.4625], ["N", 1.0, 0.3333, 0.4625], ["Ga", 0.1667, 0.6667, 0.4217], ["Ga", 0.3333, 1.0, 0.4217], ["Ga", 0.1667, 0.1667, 0.4217], ["Ga", 0.3333, 0.5, 0.4217], ["Ga", 0.5, 0.8333, 0.4217], ["Ga", 0.5, 0.3333, 0.4217], ["Ga", 0.6667, 0.6667, 0.4217], ["Ga", 0.8333, 1.0, 0.4217], ["Ga", 0.6667, 0.1667, 0.4217], ["Ga", 0.8333, 0.5, 0.4217], ["Ga", 0.0, 0.8333, 0.4217], ["Ga", 1.0, 0.3333, 0.4217], ["N", 0.0, 0.5, 0.4084], ["N", 0.1667, 0.8333, 0.4084], ["N", 0.0, 0.0, 0.4084], ["N", 0.1667, 0.3333, 0.4084], ["N", 0.3333, 0.6667, 0.4084], ["N", 0.3333, 0.1667, 0.4084], ["N", 0.5, 0.5, 0.4084], ["N", 0.6667, 0.8333, 0.4084], ["N", 0.5, 0.0, 0.4084], ["N", 0.6667, 0.3333, 0.4084], ["N", 0.8333, 0.6667, 0.4084], ["N", 0.8333, 0.1667, 0.4084], ["Ga", 0.0, 0.5, 0.3677], ["Ga", 0.1667, 0.8333, 0.3677], ["Ga", 0.0, 0.0, 0.3677], ["Ga", 0.1667, 0.3333, 0.3677], ["Ga", 0.3333, 0.6667, 0.3677], ["Ga", 0.3333, 0.1667, 0.3677], ["Ga", 0.5, 0.5, 0.3677], ["Ga", 0.6667, 0.8333, 0.3677], ["Ga", 0.5, 0.0, 0.3677], ["Ga", 0.6667, 0.3333, 0.3677], ["Ga", 0.8333, 0.6667, 0.3677], ["Ga", 0.8333, 0.1667, 0.3677], ["N", 0.1667, 0.6667, 0.3544], ["N", 0.3333, 1.0, 0.3544], ["N", 0.1667, 0.1667, 0.3544], ["N", 0.3333, 0.5, 0.3544], ["N", 0.5, 0.8333, 0.3544], ["N", 0.5, 0.3333, 0.3544], ["N", 0.6667, 0.6667, 0.3544], ["N", 0.8333, 1.0, 0.3544], ["N", 0.6667, 0.1667, 0.3544], ["N", 0.8333, 0.5, 0.3544], ["N", 0.0, 0.8333, 0.3544], ["N", 1.0, 0.3333, 0.3544], ["H", 0.3333, 1.0, 0.3331], ["H", 0.1667, 0.1667, 0.3331], ["H", 0.3333, 0.5, 0.3331], ["H", 0.5, 0.8333, 0.3331], ["H", 0.6667, 0.6667, 0.3331], ["H", 0.6667, 0.1667, 0.3331], ["H", 0.8333, 0.5, 0.3331], ["H", 0.0, 0.8333, 0.3331], ["H", 1.0, 0.3333, 0.3331], ["Ga", 0.0064, 0.5008, 0.9994], ["Ga", 0.1613, 0.8264, 0.9983], ["Ga", 0.0076, 0.0078, 0.9988], ["Ga", 0.1677, 0.3377, 0.0009], ["Ga", 0.3328, 0.6663, 0.9984], ["Ga", 0.3385, 0.1643, 0.0003], ["Ga", 0.4936, 0.4926, 0.9972], ["Ga", 0.6661, 0.8311, 0.9994], ["Ga", 0.4971, 0.9993, 0.9999], ["Ga", 0.6706, 0.3387, 0.9995], ["Ga", 0.8333, 0.668, 0.0085], ["Ga", 0.8292, 0.1634, 0.0003], ["N", 0.168, 0.6667, 0.0133], ["N", 0.3281, 0.9927, 0.0134], ["N", 0.1736, 0.1719, 0.0133], ["N", 0.3359, 0.5034, 0.0133], ["N", 0.5015, 0.834, 0.0129], ["N", 0.5028, 0.3339, 0.0133], ["N", 0.662, 0.6619, 0.0127], ["N", 0.8343, 0.998, 0.0127], ["N", 0.6642, 0.1673, 0.013], ["N", 0.8404, 0.5037, 0.0141], ["N", 0.0011, 0.8369, 0.0133], ["N", 0.9964, 0.3309, 0.0137], ["Ga", 0.1674, 0.667, 0.0535], ["Ga", 0.3327, 0.9989, 0.0537], ["Ga", 0.1682, 0.168, 0.0537], ["Ga", 0.3339, 0.501, 0.0535], ["Ga", 0.4995, 0.8333, 0.0534], ["Ga", 0.5001, 0.3337, 0.0535], ["Ga", 0.6629, 0.6656, 0.0543], ["Ga", 0.8336, 0.9999, 0.0534], ["Ga", 0.666, 0.1664, 0.0536], ["Ga", 0.8345, 0.4982, 0.0548], ["Ga", 0.0031, 0.8366, 0.0545], ["Ga", 0.9996, 0.333, 0.054], ["N", 0.0, 0.5, 0.0674], ["N", 0.1667, 0.8333, 0.0674], ["N", 0.0, 0.0, 0.0674], ["N", 0.1667, 0.3333, 0.0674], ["N", 0.3333, 0.6667, 0.0674], ["N", 0.3333, 0.1667, 0.0674], ["N", 0.5, 0.5, 0.0674], ["N", 0.6667, 0.8333, 0.0674], ["N", 0.5, 0.0, 0.0674], ["N", 0.6667, 0.3333, 0.0674], ["N", 0.8333, 0.6667, 0.0674], ["N", 0.8333, 0.1667, 0.0674], ["Ga", 0.0, 0.5, 0.1081], ["Ga", 0.1667, 0.8333, 0.1081], ["Ga", 0.0, 0.0, 0.1081], ["Ga", 0.1667, 0.3333, 0.1081], ["Ga", 0.3333, 0.6667, 0.1081], ["Ga", 0.3333, 0.1667, 0.1081], ["Ga", 0.5, 0.5, 0.1081], ["Ga", 0.6667, 0.8333, 0.1081], ["Ga", 0.5, 0.0, 0.1081], ["Ga", 0.6667, 0.3333, 0.1081], ["Ga", 0.8333, 0.6667, 0.1081], ["Ga", 0.8333, 0.1667, 0.1081], ["N", 0.1667, 0.6667, 0.1214], ["N", 0.3333, 1.0, 0.1214], ["N", 0.1667, 0.1667, 0.1214], ["N", 0.3333, 0.5, 0.1214], ["N", 0.5, 0.8333, 0.1214], ["N", 0.5, 0.3333, 0.1214], ["N", 0.6667, 0.6667, 0.1214], ["N", 0.8333, 1.0, 0.1214], ["N", 0.6667, 0.1667, 0.1214], ["N", 0.8333, 0.5, 0.1214], ["N", 0.0, 0.8333, 0.1214], ["N", 1.0, 0.3333, 0.1214], ["Ga", 0.1667, 0.6667, 0.1621], ["Ga", 0.3333, 1.0, 0.1621], ["Ga", 0.1667, 0.1667, 0.1621], ["Ga", 0.3333, 0.5, 0.1621], ["Ga", 0.5, 0.8333, 0.1621], ["Ga", 0.5, 0.3333, 0.1621], ["Ga", 0.6667, 0.6667, 0.1621], ["Ga", 0.8333, 1.0, 0.1621], ["Ga", 0.6667, 0.1667, 0.1621], ["Ga", 0.8333, 0.5, 0.1621], ["Ga", 0.0, 0.8333, 0.1621], ["Ga", 1.0, 0.3333, 0.1621], ["N", 0.0, 0.5, 0.1755], ["N", 0.1667, 0.8333, 0.1755], ["N", 0.0, 0.0, 0.1755], ["N", 0.1667, 0.3333, 0.1755], ["N", 0.3333, 0.6667, 0.1755], ["N", 0.3333, 0.1667, 0.1755], ["N", 0.5, 0.5, 0.1755], ["N", 0.6667, 0.8333, 0.1755], ["N", 0.5, 0.0, 0.1755], ["N", 0.6667, 0.3333, 0.1755], ["N", 0.8333, 0.6667, 0.1755], ["N", 0.8333, 0.1667, 0.1755], ["Ga", 0.0, 0.5, 0.2162], ["Ga", 0.1667, 0.8333, 0.2162], ["Ga", 0.0, 0.0, 0.2162], ["Ga", 0.1667, 0.3333, 0.2162], ["Ga", 0.3333, 0.6667, 0.2162], ["Ga", 0.3333, 0.1667, 0.2162], ["Ga", 0.5, 0.5, 0.2162], ["Ga", 0.6667, 0.8333, 0.2162], ["Ga", 0.5, 0.0, 0.2162], ["Ga", 0.6667, 0.3333, 0.2162], ["Ga", 0.8333, 0.6667, 0.2162], ["Ga", 0.8333, 0.1667, 0.2162], ["N", 0.1667, 0.6667, 0.2295], ["N", 0.3333, 1.0, 0.2295], ["N", 0.1667, 0.1667, 0.2295], ["N", 0.3333, 0.5, 0.2295], ["N", 0.5, 0.8333, 0.2295], ["N", 0.5, 0.3333, 0.2295], ["N", 0.6667, 0.6667, 0.2295], ["N", 0.8333, 1.0, 0.2295], ["N", 0.6667, 0.1667, 0.2295], ["N", 0.8333, 0.5, 0.2295], ["N", 0.0, 0.8333, 0.2295], ["N", 1.0, 0.3333, 0.2295], ["H", 0.3333, 1.0, 0.2507], ["H", 0.1667, 0.1667, 0.2507], ["H", 0.3333, 0.5, 0.2507], ["H", 0.5, 0.8333, 0.2507], ["H", 0.6667, 0.6667, 0.2507], ["H", 0.6667, 0.1667, 0.2507], ["H", 0.8333, 0.5, 0.2507], ["H", 0.0, 0.8333, 0.2507], ["H", 1.0, 0.3333, 0.2507], ["La", 0.53, 0.3837, 0.8038], ["Sc", 0.989, 0.8274, 0.642], ["O", 0.8384, 0.7561, 0.9173], ["La", 0.5241, 0.9101, 0.8756], ["O", 0.8865, 0.2875, 0.8437], ["La", 0.9965, 0.1437, 0.6543], ["O", 0.9767, 0.0101, 0.8578], ["O", 0.4141, 0.1313, 0.8253], ["O", 0.1594, 0.3543, 0.9633], ["La", 0.2401, 0.3679, 0.7707], ["O", 0.6797, 0.4354, 0.9081], ["O", 0.4852, 0.9943, 0.9611], ["Sc", 0.5049, 0.8379, 0.9416], ["O", 0.7104, 0.3787, 0.9631], ["O", 0.0344, 0.2072, 0.9145], ["O", 0.5176, 0.0018, 0.6261], ["O", 0.7724, 0.7002, 0.7399], ["O", 0.7109, 0.6408, 0.7984], ["O", 0.9502, 0.5535, 0.8142], ["O", 0.9782, 0.2433, 0.7697], ["O", 0.9353, 0.3394, 0.6732], ["La", 0.1345, 0.5125, 0.6492], ["O", 0.3101, 0.1701, 0.6231], ["O", 0.6583, 0.8167, 0.9609], ["La", 0.914, 0.6719, 0.7721], ["O", 0.8215, 0.1598, 0.9616], ["Sc", 0.9828, 0.3145, 0.9434], ["O", 0.0248, 0.6479, 0.8901], ["O", 0.5946, 0.4227, 0.8485], ["O", 0.7429, 0.9983, 0.6798], ["La", 0.3851, 0.5179, 0.704], ["La", 0.8831, 0.5708, 0.9355], ["La", 0.8349, 0.8485, 0.7027], ["O", 0.3843, 0.8257, 0.8323], ["La", 0.7877, 0.8469, 0.8274], ["O", 0.3535, 0.1463, 0.9626], ["La", 0.5802, 0.5806, 0.9199], ["O", 0.2179, 0.3687, 0.6713], ["O", 0.7328, 0.9348, 0.74], ["La", 0.1743, 0.0587, 0.8184], ["O", 0.5897, 0.6678, 0.6763], ["La", 0.5063, 0.0066, 0.7988], ["O", 0.0307, 0.0313, 0.9616], ["La", 0.5894, 0.6972, 0.763], ["O", 0.6584, 0.9887, 0.9157], ["O", 0.2003, 0.5192, 0.8691], ["La", 0.8605, 0.3318, 0.7959], ["O", 0.4647, 0.9619, 0.6862], ["La", 0.5177, 0.22, 0.7358], ["O", 0.0108, 0.0439, 0.7326], ["La", 0.6795, 0.529, 0.6549], ["O", 0.1571, 0.8306, 0.6256], ["La", 0.4224, 0.2228, 0.8717], ["O", 0.8872, 0.3645, 0.913], ["O", 0.2784, 0.6599, 0.6808], ["O", 0.6094, 0.7654, 0.8582], ["O", 0.7174, 0.9697, 0.7984], ["La", 0.8524, 0.9724, 0.9321], ["La", 0.2151, 0.6157, 0.9169], ["Sc", 0.889, 0.0338, 0.7662], ["La", 0.1463, 0.6721, 0.8418], ["O", 0.9036, 0.4672, 0.7541], ["O", 0.8421, 0.1664, 0.623], ["La", 0.7953, 0.4085, 0.8691], ["La", 0.4103, 0.5415, 0.8527], ["O", 0.0191, 0.5012, 0.9611], ["Sc", 0.6198, 0.9889, 0.717], ["O", 0.3347, 0.6618, 0.6224], ["O", 0.3373, 0.6832, 0.9607], ["O", 0.455, 0.3127, 0.6722], ["La", 0.2931, 0.8032, 0.7224], ["O", 0.1341, 0.8096, 0.9599], ["O", 0.1384, 0.8279, 0.7546], ["O", 0.3443, 0.858, 0.9123], ["O", 0.3841, 0.3939, 0.896], ["O", 0.4701, 0.7531, 0.7262], ["O", 0.4826, 0.9945, 0.7499], ["O", 0.9593, 0.9731, 0.6207], ["Sc", 0.3399, 0.346, 0.6417], ["O", 0.3038, 0.053, 0.716], ["La", 0.9542, 0.348, 0.7231], ["O", 0.6898, 0.3459, 0.625], ["La", 0.2572, 0.2542, 0.9367], ["O", 0.1608, 0.3324, 0.6207], ["O", 0.2507, 0.2766, 0.8403], ["La", 0.4986, 0.8074, 0.6563], ["O", 0.6952, 0.2016, 0.7137], ["O", 0.4564, 0.4525, 0.7462], ["O", 0.8297, 0.6688, 0.62], ["O", 0.4027, 0.5235, 0.8024], ["La", 0.0445, 0.8742, 0.8877], ["La", 0.7012, 0.187, 0.6567], ["O", 0.2868, 0.1719, 0.7727], ["Sc", 0.1635, 0.0169, 0.7459], ["O", 0.8849, 0.7032, 0.6747], ["La", 0.6484, 0.2009, 0.9305], ["O", 0.6246, 0.2545, 0.7828], ["O", 0.4523, 0.6958, 0.9077], ["O", 0.4743, 0.4698, 0.9597], ["O", 0.5958, 0.1677, 0.8813], ["O", 0.0809, 0.9928, 0.6701], ["O", 0.4995, 0.5008, 0.6219], ["La", 0.3183, 0.0553, 0.6651], ["O", 0.1207, 0.8624, 0.8447], ["La", 0.0501, 0.2531, 0.8667], ["Sc", 0.2946, 0.9643, 0.9414], ["O", 0.248, 0.0584, 0.9085], ["O", 0.9759, 0.9412, 0.7888], ["O", 0.1933, 0.469, 0.7344]]}, "definitions": "The barrier for holes is the channel's valence edge less the insulator's, and that for electrons is the insulator's conduction edge less the channel's. By our own rule, the glass's valence edge passes over one filled level for every 20 anions, which in oxides usually puts it 0.2 to 0.7 eV under the highest, and with nitrogen can put it further. Its conduction edge passes over up to as many empty levels that are spread over fewer than ten atoms.", "run_times": ["r²SCAN and HSE06 on the channel's crystal (4 atoms): 11 s on 16 vCPUs (Intel Xeon).", "melt, quench and vibrations of the glass with PET-MAD, 6 runs (100 atoms): 1,864 to 2,225 s each on 4 vCPUs (AMD EPYC).", "r²SCAN relaxation of the glass in the DFT code, 6 runs (100 atoms): 293 to 573 s each on 16 vCPUs (AMD EPYC, Intel Xeon).", "levels of the glass in the DFT code, once with HSE06 and twice with dielectric-dependent PBE0, 6 runs (100 atoms): 297 to 589 s each on 16 vCPUs (AMD EPYC, Intel Xeon).", "melt and quench of the insulator on the channel with PET-MAD, 10 runs (277 atoms): 613 to 1,543 s each on 16 vCPUs (AMD EPYC, Intel Xeon).", "r²SCAN relaxation of the stack in the DFT code, 10 runs (367 atoms): 450 to 1,700 s each on 16 vCPUs (AMD EPYC, Intel Xeon)."]}